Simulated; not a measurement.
{"formula": "LaAgF4", "space_group": "P4/mmm", "property": "band gap under pressure", "method": {"name": "r²SCAN, from cells of slightly less and more volume with the shape and atoms relaxed, at 0 K", "program": "dft", "known_error": "In our tests of r²SCAN on nine mostly stiff crystals without moments, the gap's dE/d ln V was on average 1.0 eV from the measured one and its dE/dP 7 meV per GPa, though a soft crystal's error per GPa can be many times that."}, "notes": ["The remaining notes are on the crystal's structure and ground state.", "r²SCAN puts Cu's and Ag's filled d levels too high, so such a compound's gap is typically 1 to 2 eV too narrow, and can close."], "caution": "Some of these results are doubtful; see the notes after them.", "structure": {"cell": {"a": 4.069, "c": 5.776}, "sites": [["Ag", "1a", 0, 0, 0], ["La", "1d", 0.5, 0.5, 0.5], ["F", "4i", 0, 0.5, 0.2694]], "relaxed_in": "r²SCAN", "starting_structure": "a calculated one, made by putting other elements into a structure from the Materials Project or the Crystallography Open Database and relaxing it with the learned potential PET-OMat"}, "values": {"gap_slope_with_pressure_meV_per_GPa": -11.2, "gap_slope_with_log_volume_eV": 0.81, "least_direct_gap_slope_with_log_volume_eV": 0.82, "hydrostatic_bulk_modulus_GPa": 71.9}, "ground_state": {"method": "r²SCAN", "program": "dft", "energy_above_hull_meV_per_atom": 58, "band_gap_eV": 3.27, "magnetic_order": "none"}, "notes_on_the_results": {"notes": ["With 2% less and more volume (steps of 0.02 in ln V), and the shape and atoms relaxed, the pressure changes by +1.51 and −1.37 GPa, which is a bulk modulus of 71.9 GPa. Each 1% of volume changes a by 0.23% and c by 0.55%.", "The r²SCAN gap changes by −16 meV when squeezed and by +16 meV when stretched, so dE/d ln V is 0.81 eV and dE/dP is −11.2 meV per GPa.", "The gap stays direct, so the least direct gap has nearly the same slope.", "A slope of under 1 eV in the volume is within the method's error, so even its sign is unsure."]}, "run_times": {"this_property": ["r²SCAN relaxation in a fixed cell, 5 runs (6 atoms, 392 k-points): from 9 s (1 step) to 19 s (3 steps) on 4 vCPUs (AMD EPYC), summing to 67 s.", "r²SCAN single point with band energies, 3 runs (6 atoms, 96 k-points, bands at 65 k-points): 7 s each on 4 vCPUs (AMD EPYC), summing to 21 s.", "Together these used 5.9 vCPU-minutes."]}}